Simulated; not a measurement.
{"material": "Cu(001) on Si-ended Ti₃SiC₂(0001) (312 MAX structure)", "family": "metal films on conducting carbides and nitrides", "design": {"metal": "Cu(001)", "substrate": "Ti3SiC2(0001):Si"}, "interface": "Cu(001) on Si-ended Ti₃SiC₂(0001) (312 MAX structure)", "metal_structure": "fcc", "model": "A clean film on a clean face, at 0 K. It is strained to a common cell with at least six of its atoms to a layer, and never to a smaller one or a multiple of that, even where the two lattices match, so it usually meets the face at many different sites. The work of adhesion is the work to part them, or twice the metal's surface energy if that is less. The contact angle follows from it by the Young–Dupré equation.", "method": "r²SCAN+rVV10 with PAW at 450 eV, in the DFT code. The learned potential PET-MAD searched for the face's reconstruction and the film's placing, and DFT relaxed the lowest that it found, with the ceramic's lower half held and the film's outer layers rigid. There is no dipole correction. Each material's crystal and surface energy, and an insulator's band edges, were calculated once beforehand, and aren't among this design's timed runs.", "check_against_measurements": {"summary": "The work of adhesion was compared with published wetting, mostly read at second hand (Samsonov 1980, Xiao 1996, Nicholas 1998, Frage 2002, and others). Nearly all is of liquid drops, whose works were divided by 0.78, the median ratio of the liquids' measured tensions to the calculated surface energies. Only six pairs on these crystals were scored, too few for a verdict. Changes between Ag, Cu, Co and Ni on TiN were 0.89 J/m² off, against 1.68 for predicting none. The one change of substrate was 2.7 J/m² off, against a single doubtful angle for Co on ZrN, so the least change is supported only for a change of metal. On TiN and TiC, Ag, Cu, Co and Sn came out 0.5 to 1.2 J/m² too high. Pairs that reacted in the laboratory or were disputed were left out, though some are allowed here, such as Co on TiC. The angle was not scored, and the height is unchecked. Those six are all on the rock salt structure. Two that were found later, Cu on Mo₂C and Ag on Ti₂SnC, were missed by 0.1 and 0.2 J/m². The second was calculated to wet fully, so its value is just twice silver's surface energy. The other structures are unchecked, as are films of Sb, Bi and compounds.", "properties": {"work of adhesion": {"bar": "missed, with an error in a change of 1.30 J/m² where at most 0.45 was allowed, on 4 independent changes where 8 were needed", "least_change_taken_as_resolved": "1.5 J/m²"}}}, "warnings": ["This face's ending names its highest atoms, or an ionic crystal's highest cation, which needn't make up its whole outer plane."], "caution": "Some of these results are doubtful; see the notes after them.", "work_of_adhesion_J_per_m2": 3.76, "work_to_part_J_per_m2": 3.76, "work_to_part_before_sides_relax_J_per_m2": 4.34, "work_to_part_by_PET_MAD_J_per_m2": 3.46, "given_back_as_sides_relax_J_per_m2": {"film": 0.16, "ceramic": 0.42}, "contact_angle_degrees": 30, "metal_surface_energy_J_per_m2": 2.02, "ceramic_surface_energy_mean_of_both_faces_J_per_m2": 3.21, "first_layer_above_highest_ceramic_atom_angstrom": 1.69, "first_layer_to_nearest_ceramic_atom": {"Cu–Ti": {"least_angstrom": 3.62, "mean_angstrom": 3.91, "film_atoms": 6, "film_atoms_near_the_least": 4, "near_means_within_angstrom": 0.35}, "Cu–C": {"least_angstrom": 4.97, "mean_angstrom": 5.04, "film_atoms": 6, "film_atoms_near_the_least": 6, "near_means_within_angstrom": 0.35}, "Cu–Si": {"least_angstrom": 2.28, "mean_angstrom": 2.34, "film_atoms": 6, "film_atoms_near_the_least": 6, "near_means_within_angstrom": 0.35}}, "in_the_top_angstrom_of_a_cell_of_the_bare_face": "1 Si", "area_angstrom2": 40.6, "film_principal_strains": [0.053, 0.0133], "angle_as_laid_between_film_shortest_in_plane_bond_and_face_shortest_repeat_degrees": 0.0, "k_mesh": [5, 3, 1], "crystals": ["Ti₃SiC₂ is indexed in P63/mmc, with a = 3.062 Å, c = 17.650 Å, as DFT relaxed it. It started from the Crystallography Open Database's entry 9009647, which PET-MAD relaxed first."], "structure_relaxed_by_PET_MAD": {"cell_angstrom": [[-4.592, 2.651, 0.0], [-1.531, -7.954, 0.0], [0.0, 0.0, 33.712]], "elements": ["Ti", "Ti", "Ti", "Ti", "Ti", "C", "C", "C", "C", "C", "Ti", "Ti", "Ti", "Ti", "Ti", "C", "C", "C", "C", "C", "Ti", "Ti", "Ti", "Ti", "Ti", "Si", "Si", "Si", "Si", "Si", "Ti", "Ti", "Ti", "Ti", "Ti", "C", "C", "C", "C", "C", "Ti", "Ti", "Ti", "Ti", "Ti", "C", "C", "C", "C", "C", "Ti", "Ti", "Ti", "Ti", "Ti", "Si", "Si", "Si", "Si", "Si", "Cu", "Cu", "Cu", "Cu", "Cu", "Cu", "Cu", "Cu", "Cu", "Cu", "Cu", "Cu", "Cu", "Cu", "Cu", "Cu", "Cu", "Cu", "Cu", "Cu", "Cu", "Cu", "Cu", "Cu"], "positions_angstrom": [[-1.53, -6.186, 5.5], [-4.591, -0.883, 5.5], [-3.06, -3.534, 5.5], [-4.591, -6.186, 5.5], [-1.53, -0.883, 5.5], [-4.591, -4.418, 6.531], [-3.061, -1.767, 6.531], [-1.53, -4.418, 6.531], [-3.061, -7.069, 6.531], [-4.591, 0.885, 6.531], [-3.061, -5.302, 7.865], [-1.53, -2.651, 7.865], [-4.592, -2.651, 7.865], [-6.122, -5.302, 7.865], [-3.061, 0.001, 7.865], [-1.53, -6.186, 9.128], [-4.592, -0.883, 9.128], [-3.061, -3.534, 9.128], [-4.592, -6.186, 9.128], [-1.53, -0.883, 9.128], [-4.592, -4.418, 10.231], [-3.061, -1.767, 10.231], [-1.531, -4.418, 10.231], [-3.061, -7.07, 10.231], [-4.592, 0.884, 10.231], [-3.062, -5.303, 12.272], [-1.531, -2.651, 12.272], [-4.592, -2.651, 12.272], [0.0, 0.0, 12.272], [-3.062, 0.0, 12.272], [-4.59, -4.417, 14.305], [-3.059, -1.766, 14.305], [-1.529, -4.416, 14.304], [-1.529, 0.885, 14.306], [-4.59, 0.887, 14.306], [-1.529, -6.188, 15.414], [-4.589, -0.882, 15.414], [-3.058, -3.536, 15.412], [-4.591, -6.186, 15.415], [-1.529, -0.883, 15.415], [-3.058, -5.311, 16.703], [-1.52, -2.645, 16.704], [-4.599, -2.644, 16.703], [-6.123, -5.298, 16.717], [-3.062, 0.002, 16.717], [-4.606, -4.426, 17.99], [-3.06, -1.747, 17.991], [-1.52, -4.425, 17.994], [-3.046, -7.062, 18.017], [-4.593, 0.869, 18.017], [-1.525, -6.162, 19.157], [-4.61, -0.896, 19.152], [-3.063, -3.528, 19.026], [-3.062, 1.749, 19.104], [-1.511, -0.867, 19.112], [-3.21, -5.176, 21.062], [-1.712, -2.577, 21.07], [-4.338, -2.805, 21.24], [-1.198, -7.834, 21.255], [-3.032, -0.345, 21.25], [-5.137, -6.746, 22.963], [-6.492, -8.899, 22.746], [-7.794, -11.166, 22.737], [-7.457, -5.471, 22.936], [-4.257, -10.238, 23.101], [-5.526, -12.439, 23.097], [-3.387, -6.289, 24.706], [-4.718, -8.463, 24.724], [-6.061, -10.663, 24.713], [-5.767, -4.968, 24.719], [-6.985, -7.205, 24.709], [-8.247, -9.401, 24.687], [-5.226, -6.725, 26.432], [-6.501, -8.934, 26.432], [-7.777, -11.144, 26.432], [-7.522, -5.399, 26.432], [-4.205, -10.26, 26.432], [-5.481, -12.469, 26.432], [-3.44, -6.283, 28.212], [-4.715, -8.492, 28.212], [-5.991, -10.702, 28.212], [-5.736, -4.957, 28.212], [-7.011, -7.166, 28.212], [-8.287, -9.376, 28.212]]}, "structure_relaxed_by_DFT": {"cell_angstrom": [[-4.592, 2.651, 0.0], [-1.531, -7.954, 0.0], [0.0, 0.0, 33.712]], "elements": ["Ti", "Ti", "Ti", "Ti", "Ti", "C", "C", "C", "C", "C", "Ti", "Ti", "Ti", "Ti", "Ti", "C", "C", "C", "C", "C", "Ti", "Ti", "Ti", "Ti", "Ti", "Si", "Si", "Si", "Si", "Si", "Ti", "Ti", "Ti", "Ti", "Ti", "C", "C", "C", "C", "C", "Ti", "Ti", "Ti", "Ti", "Ti", "C", "C", "C", "C", "C", "Ti", "Ti", "Ti", "Ti", "Ti", "Si", "Si", "Si", "Si", "Si", "Cu", "Cu", "Cu", "Cu", "Cu", "Cu", "Cu", "Cu", "Cu", "Cu", "Cu", "Cu", "Cu", "Cu", "Cu", "Cu", "Cu", "Cu", "Cu", "Cu", "Cu", "Cu", "Cu", "Cu"], "positions_angstrom": [[-1.53, -6.186, 5.5], [-4.591, -0.883, 5.5], [-3.06, -3.534, 5.5], [-4.591, -6.186, 5.5], [-1.53, -0.883, 5.5], [-4.591, -4.418, 6.531], [-3.061, -1.767, 6.531], [-1.53, -4.418, 6.531], [-3.061, -7.069, 6.531], [-4.591, 0.885, 6.531], [-3.061, -5.302, 7.865], [-1.53, -2.651, 7.865], [-4.592, -2.651, 7.865], [-6.122, -5.302, 7.865], [-3.061, 0.001, 7.865], [-1.53, -6.186, 9.128], [-4.592, -0.883, 9.128], [-3.061, -3.534, 9.128], [-4.592, -6.186, 9.128], [-1.53, -0.883, 9.128], [-4.592, -4.418, 10.231], [-3.061, -1.767, 10.231], [-1.531, -4.418, 10.231], [-3.061, -7.07, 10.231], [-4.592, 0.884, 10.231], [-3.062, -5.303, 12.272], [-1.531, -2.651, 12.272], [-4.592, -2.651, 12.272], [0.0, 0.0, 12.272], [-3.062, 0.0, 12.272], [-4.596, -4.418, 14.296], [-3.065, -1.767, 14.296], [-1.534, -4.418, 14.295], [-1.535, 0.883, 14.295], [-4.596, 0.886, 14.295], [-1.536, -6.186, 15.408], [-4.597, -0.881, 15.408], [-3.067, -3.533, 15.401], [-4.599, -6.184, 15.404], [-1.537, -0.882, 15.405], [-3.068, -5.305, 16.678], [-1.534, -2.647, 16.678], [-4.602, -2.647, 16.68], [-6.13, -5.297, 16.684], [-3.071, 0.001, 16.685], [-4.608, -4.42, 17.956], [-3.07, -1.755, 17.956], [-1.534, -4.419, 17.965], [-3.064, -7.057, 17.973], [-4.605, 0.877, 17.973], [-1.539, -6.164, 19.102], [-4.617, -0.892, 19.102], [-3.07, -3.53, 19.017], [-3.082, 1.757, 19.06], [-1.532, -0.862, 19.06], [-3.223, -5.274, 21.031], [-1.619, -2.508, 21.037], [-4.337, -2.81, 21.192], [-1.254, -7.827, 21.168], [-3.04, -0.309, 21.168], [-5.083, -6.723, 22.885], [-6.448, -8.909, 22.713], [-7.774, -11.195, 22.714], [-7.446, -5.526, 22.881], [-4.23, -10.269, 23.038], [-5.491, -12.439, 23.038], [-3.352, -6.307, 24.634], [-4.686, -8.471, 24.644], [-6.034, -10.673, 24.635], [-5.738, -4.99, 24.644], [-6.944, -7.232, 24.635], [-8.21, -9.421, 24.614], [-5.192, -6.743, 26.335], [-6.468, -8.952, 26.335], [-7.744, -11.162, 26.335], [-7.488, -5.417, 26.335], [-4.172, -10.278, 26.335], [-5.447, -12.488, 26.335], [-3.406, -6.301, 28.116], [-4.682, -8.51, 28.116], [-5.958, -10.72, 28.116], [-5.702, -4.975, 28.116], [-6.978, -7.185, 28.116], [-8.254, -9.394, 28.116]]}, "notes_on_the_results": {"known_limit": "The work to part is the strained film's, while the metal's surface energy is the unstrained one. The contact angle, the cap on the work of adhesion and any interface energy therefore mix the two, and may be biased where the strain changes the film's area by over 5%, as it does in this cell. The size of that bias wasn't calculated. "}, "run_times": ["search of a film's placings with PET-MAD (84 atoms): 65 s on 16 vCPUs (AMD EPYC).", "r²SCAN+rVV10 relaxation of a slab, 5 runs (24 to 84 atoms): 44 to 516 s each on 16 vCPUs (Intel Xeon)."]}